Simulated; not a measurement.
{"formula": "Al2O3", "space_group": "C2/m", "property": "relaxed structure and formation energy", "method": {"name": "r²SCAN", "program": "dft", "known_error": "On oxides and halides in our tests, it missed measured formation enthalpies by 0.07 eV per atom and volumes by 1% on average. Its competing phases and elements may have used any of our builds. Put on one zero, their energies agreed within 0.13 meV per atom in nine of ten, but about one magnetic run in fifty ended in another state."}, "notes": ["A learned potential took the relaxation's first steps, and DFT finished it. No distortion of lower symmetry was looked for, except any that an order of spins or orbitals brings, so the crystal may be unstable against one.", "The hull is built from a list of measured and predicted phases of these elements, in the same method. Most of those were relaxed by a learned potential and then loosely by DFT, which in a few left the potential's cell as it was.", "A label such as Al1 counts that element's sites, in the structure's order.", "A crystal with this formula and space group has been made, but this one began from another, predicted structure, and needn't have the same arrangement of atoms.", "The formation energy is relative to fcc Al and O₂ molecules.", "The gap in r²SCAN is typically 20 to 30% too narrow, by our tests."], "structure": {"cell": {"a": 9.738, "b": 3.261, "c": 7.147, "beta": 104.64}, "sites": [["Al", "4i", 0.115, 0, 0.4313], ["Al", "4i", 0.238, 0, 0.8433], ["O", "4i", 0.0734, 0, 0.6664], ["O", "4i", 0.1923, 0, 0.0869], ["O", "4i", 0.3242, 0, 0.6234]], "relaxed_in": "r²SCAN", "before_relaxation": {"source": "a calculated one from the Alexandria database", "space_group": "C2/m", "cell": {"a": 9.877, "b": 3.276, "c": 7.251, "beta": 104.95}, "sites": [["Al", "4i", 0.1138, 0, 0.4305], ["Al", "4i", 0.2378, 0, 0.843], ["O", "4i", 0.0742, 0, 0.665], ["O", "4i", 0.192, 0, 0.0858], ["O", "4i", 0.3249, 0, 0.625]]}}, "values": {"formation_energy_eV_per_atom": -3.22, "energy_above_hull_meV_per_atom": 88, "cohesive_energy_eV_per_atom": 6.36, "band_gap_eV": 5.52, "gap_is_direct": true, "least_direct_gap_eV": 5.52, "density_g_per_cm3": 3.08, "volume_Å3_per_atom": 10.98, "magnetic_order": "none", "dimensions_of_bonding": 3, "is_polar": false, "nearest_neighbours_Å": {"Al–O": 1.77}, "neighbours": {"Al1": "5 O (4 at 1.79 to 1.83 and 1 at 2.15 Å) [distorted AlO₅ trigonal bipyramid; 1 more O at 2.75 Å]", "Al2": "5 O at 1.77 to 1.96 Å", "O1": "3 Al (1 at 1.77, 1 at 1.79 and 1 at 1.83 Å)", "O2": "3 Al (2 at 1.79 and 1 at 1.90 Å)", "O3": "4 Al (2 at 1.81, 1 at 1.96 and 1 at 2.15 Å)"}, "shortest_distances_of_other_pairs_Å": {"Al–Al": 2.66}, "lowest_mixture_of_other_formulas": [{"formula": "Al5O8", "space_group": "P6_3mc", "share_of_atoms": 0.975, "formation_energy_eV_per_atom": -3.071, "structure_is_from": "the Materials Project"}, {"formula": "Al", "share_of_atoms": 0.025}], "energy_above_that_mixture_meV_per_atom": -225}, "measured": ["Measured: band gap 7.4 eV (θ).", "Measured on Al2O3 (α (sapphire), R-3c): band gap 8.8 eV.", "Measured on Al2O3 (α, R-3c): band gap 8.7 eV (single crystal).", "Measured on Al2O3 (phase not stated): cohesive energy 6.428 eV per atom.", "Measured on Al2O3 (phase not stated): cohesive energy 3077 kJ/mol (atomization enthalpy at 298 K, from tabulated formation and atomization enthalpies, thermochemical cycle).", "Measured on Al2O3 (phase not stated): cohesive energy 728.32 kcal/mol, or 6.3166 eV per atom (0 K).", "Measured: density 3.56 g/cm³ (θ, 293 K).", "Measured: density 3600 kg/m³ (θ, approximate value).", "Measured: density 3.6 g/cm³ (θ, approximate value).", "Measured on Al2O3 (α, R-3c): formation enthalpy -1675.7 kJ/mol.", "Measured on Al2O3 (corundum, R-3c): formation enthalpy -1675.7 kJ/mol (single crystal, 298.15 K, combustion calorimetry).", "Measured on Al2O3 (alpha (corundum), R-3c): optical gap 8.7 eV (optical absorption).", "Measured: volume 9.37 Å³/atom (diffraction)."], "notes_on_the_results": {"notes": ["Through its 5 O, Al1 shares edges with 4 Al, and corners with 5 Al (Al–O–Al 114 to 159°). Through its 5 O, Al2 shares edges with 3 Al, and corners with 5 Al (Al–O–Al 114 to 159°).", "The crystal lies 88 meV per atom above another structure of this formula, a measured one (COD 2300448) in space group R-3c. That structure has a formation energy of −3.308 eV per atom and 8.5 Å³ per atom, and is listed with 10 atoms in its primitive cell. On its own mesh of k-points, that structure's gap is 7.1 eV in r²SCAN.", "No moments survive from a start with parallel spins.", "The band gap is direct, at Γ."]}, "run_times": {"relaxation_and_ground_state": ["The learned potential PET-MAD, first guess at the structure, which DFT may not use (10 atoms): 11 s on 4 vCPUs (AMD EPYC).", "r²SCAN single point, 2 runs (10 atoms): 11 s (108 k-points, spin-polarised) and 13 s (384 k-points) on 4 vCPUs (AMD EPYC).", "r²SCAN relaxation (10 atoms, 108 k-points, 6 steps): 11 s on 4 vCPUs (AMD EPYC).", "r²SCAN single point with band energies, 2 runs (10 atoms, 108 k-points): 8 s (bands at 5 k-points) and 15 s (bands at 168 k-points) on 4 vCPUs (AMD EPYC).", "Together these used 4.6 vCPU-minutes."]}}